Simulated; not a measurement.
{"formula": "HfO2", "space_group": "P4_2/nmc", "property": "point defect", "of": {"defect": "interstitial C"}, "method": {"name": "HSE06 supercell at one k-point, with the atoms relaxed from where r²SCAN left them after a search in PBEsol, and corrected for its size, with r²SCAN's changes of energy in a larger supercell of 144 atoms", "program": "VASP 6.6.1, with our DFT code for the band gap and the permittivities, and pydefect 0.10.1 for the correction", "known_error": "This sort of defect wasn't checked systematically, but donors' levels deeper than 0.1 eV were 0.3 eV from measured ones on average, and anion vacancies' 0.5 eV; those tests had no larger supercell and no relaxation in the hybrid. This method failed a later check on impurities of many sorts, though it would have passed without the cases in Ge. It missed 11 of 52 measured levels, and we allowed at most a fifth. With each missed one put at a band edge, it was off by 17% of the gap on average, and a guess of mid-gap by 24%. That leaves out 54 more, which it hadn't settled or hadn't been run for. Of the 33 in hosts other than Ge it missed 2, and was off by 9%, against that guess's 24%."}, "notes": ["Charges from +4 to 0 were calculated, in a supercell of 60 atoms whose images lie 9.5 Å apart. There, at one mean-value k-point, away from Γ, VASP relaxed 19 defect structures with PBEsol, and then, with r²SCAN, the best at each charge that the defect held. A relaxation stops, often at its first step in the second functional, once it is predicted to gain under 4 meV more in the first or 8 meV in the second, and that gain is counted. One that runs out of steps may have up to 50 meV left. The size correction (after Kumagai and Oba) uses a static permittivity of 17 to 174 by axis.", "Each charge's spin was chosen at a k-point that splits degenerate levels, and in PBEsol unless another came close there, so a higher one may be the true one. Only its likeliest places were calculated, so a lower one may have been missed. Only the nearest neighbours are listed, so longer bonds may be left out.", "The remaining notes are on the crystal's structure and ground state.", "The gap in r²SCAN is typically 20 to 30% too narrow, by our tests."], "caution": "Some of these results are doubtful; see the notes after them.", "values": {"host_band_gap_eV": 6.37, "stable_charges": null, "transition_levels": [{"charges": "+4/+1", "above_valence_band_eV": null, "below_conduction_band_eV": null}, {"charges": "+1/0", "above_valence_band_eV": 4.03, "below_conduction_band_eV": 2.34}]}, "structure": {"origin_choice": 2, "cell": {"a": 3.577, "c": 5.203}, "sites": [["Hf", "2a", 0.75, 0.25, 0.75], ["O", "4d", 0.25, 0.25, 0.0539]], "relaxed_in": "r²SCAN", "starting_structure": "a calculated one from the Materials Project"}, "ground_state": {"method": "r²SCAN", "program": "our DFT code", "energy_above_hull_meV_per_atom": 48, "magnetic_order": "none"}, "notes_on_the_results": {"notes": ["VASP then relaxed the perfect cell and five of the defect's structures in HSE06, on the same lattice. The perfect cell's atoms hardly moved. The valence-band top is the perfect cell's highest level, moved by r²SCAN's step from its k-point to the true top, and the gap of 6.4 eV is HSE06's by our DFT code. These values leave out spin–orbit coupling, which hardly changes the ground state's gap.", "The study in r²SCAN has these doubts. The closed shell at a charge of +2 came out unstable beside a stable open one, from whose structure it wasn't started. So a lower form or spin of it may have been missed, and its energy and levels aren't settled. The hybrid started only from its structures, so a level beside a charge of +2 isn't settled here either.", "With r²SCAN, VASP also relaxed the states that are stable or nearly so in a larger supercell, of 144 atoms whose images lie 12.6 Å apart, and corrected them likewise. That changed their energies by −0.12 eV at +4, −0.16 eV at +3, −0.15 eV at +2, −0.30 eV at +1 and −0.04 eV at 0. HSE06 wasn't run in that cell, and its energies at those charges are given the same changes. A still larger cell might move a level by up to as much again, either way.", "As the Fermi level rises through the gap, the defect's charge seems to go from +4 to +1, then 0. (+4/+1) isn't settled, and came out 3.93 eV above the valence-band top and 2.44 eV below the conduction-band bottom. It takes more than one electron at once (negative U), and there the charge +3 lies 0.80 eV higher and +2 lies 0.09 eV higher. (+1/0) lies 4.03 eV above the valence-band top and 2.34 eV below the conduction-band bottom. No negative state was found to be stable in the gap.", "Counting from the valence-band top, the study from r²SCAN's energies, in the same gap, has (+4/+1) at 3.71 eV; (+1/0) at 4.02 eV. Not all of that study's levels are settled.", "At a charge of +1, with one unpaired electron and 51% of the atoms' spin on one C, it has 2 O at 1.41 Å. At a charge of 0, it has 2 O at 1.47 Å. At a charge of +4, it has 4 O at 1.37 to 1.40 Å.", "At a charge of +2 it can rearrange, but the best such structure that was found misses being stable by 0.09 eV where it comes nearest: it has 3 O at 1.41 to 1.44 Å, and one O atom has moved 0.9 Å towards it.", "The defect's own relaxation in HSE06 gained 0.02 eV at +4, 0.01 eV at +3, 0.01 eV at +2, 0.01 eV at +1 and 0.01 eV at 0.", "The following capture's numbers are only for information, and aren't settled, since one of its two states isn't counted as stable. At a charge of +1 the defect can capture a hole from the valence-band top, which frees 3.84 eV. The atoms then move, by 18.8 amu^½ Å in mass-weighted distance, and give 1.76 eV to phonons, so the emission peaks at 2.07 eV. Of that relaxation, 0.57 eV is the correction for the cell's size, mostly for the ions' polarisation beyond it. The motion and its forces are only those within the cell. By the forces that set off that motion, the phonons' mean energy is 81 meV, and so the Huang–Rhys factor is 22. That makes the band 0.89 eV wide at half its height in the cold, and 0.93 eV at 300 K. The two states' parabolas cross 0.61 eV up, which is the classical barrier to capture without light. Any error in HSE06's gap passes into these energies. This capture is at the level (+2/+1), 3.84 eV above the valence-band top and 2.53 eV below the conduction-band bottom. That isn't among the levels above, since the state at a charge of +2 misses being stable by 0.09 eV where it comes nearest. In that state, it has 3 O at 1.41 to 1.44 Å, and one O atom has moved 0.9 Å towards it.", "No run was made at a negative charge, since the search stops where PBEsol shows no level of the defect's own for more electrons, so such a state isn't ruled out.", "HSE06 often makes so wide a gap too narrow, by a few tenths of an eV or, in the widest, by over 2 eV, so levels may lie further from one edge or both than is given, and one just inside the true gap may be missed.", "This defect has no settled list of stable charges in r²SCAN, HSE06 or DD-RSH-CAM, so the functionals aren't compared on those, or on whether it has donor or acceptor levels. The one level that can be compared is (+1/0): r²SCAN, HSE06 and DD-RSH-CAM put it 63%, 63% and 64% of the way up their gaps, and differ by 1% of the gap. Levels that aren't settled in r²SCAN, HSE06 or DD-RSH-CAM are left out of this comparison, and the functionals may differ more on those. These results aren't independent: each hybrid starts from r²SCAN's structures and spins and tries no other charge, and r²SCAN takes HSE06's band edges.", "The remaining notes are on the crystal's structure and ground state.", "The crystal lies 48 meV per atom above another structure of this formula, a measured one (COD 1528988) in space group P2_1/c."]}, "run_times": {"this_property": ["Our DFT code, r²SCAN single point (6 atoms, 150 k-points): 5 s on 4 vCPUs (AMD EPYC).", "Our DFT code, HSE06 single point with band energies (6 atoms, 72 k-points, bands at 3 k-points): 16 s on 16 vCPUs (AMD EPYC).", "Our DFT code, r²SCAN single point with band energies (6 atoms, 256 k-points, bands at 4 k-points): 7 s on 4 vCPUs (AMD EPYC).", "Our DFT code, r²SCAN DFPT Γ-point phonons, permittivity and Born charges with their ground state (6 atoms, 150 k-points, further k-points of its own for the field's response): 28 s on 4 vCPUs (AMD EPYC).", "pydefect, finite-size charge corrections, 29 runs: 2 to 4 s each on 4 vCPUs, summing to 79 s.", "Its runs, timed or not, include those on the perfect crystal, and the semilocal search for the defect's structures."]}}